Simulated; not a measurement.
{"formula": "TcO3F", "space_group": "P2_1/c", "property": "refractive index and optical absorption", "method": {"name": "r²SCAN+rVV10 by independent particles, moved to HSE06's gap, without excitons, local fields, phonons or spin–orbit coupling", "program": "dft", "known_error": "In our tests on 54 crystals with direct gaps over 1.2 eV, it missed the refractive index measured below the gap by 3% on average, while Abbe numbers were about a quarter too high, and absorption near the edge was often only half the measured."}, "notes": ["Local fields would lower the index and the absorption most for light polarised perpendicular to its layers. In our tests on four layered semiconductors, that index less the one within the layers was 0.2 to 0.6 too high, so a large birefringence may be half the real one, and a small one many times too small or of the wrong sign.", "The onsets share the error of HSE06's gap. In our tests on 25 oxides of early transition metals to which it gave 2 to 4 eV, HSE06 missed the measured gap, mostly an edge of absorption, by 0.4 eV on average, and was usually too wide.", "Coordinates of k are in the reciprocal axes of the conventional cell.", "The remaining notes are on the crystal's structure and ground state.", "The gap in r²SCAN+rVV10 is typically 20 to 30% too narrow, by our tests."], "values": {"refractive_index_at_long_wavelengths": 2.22, "electronic_permittivity": 4.91, "refractive_index_at_589_nm": 2.32, "refractive_index_at_589_nm_by_polarisation": {"at 38° from a": 2.1, "along b": 2.35, "at 42° from c": 2.5}, "birefringence_at_long_wavelengths": 0.338, "birefringence_at_589_nm": 0.403, "abbe_number": 16, "onset_of_direct_absorption_at_1_per_μm_eV": 3.98, "onset_above_band_gap_eV": 0.1, "onset_of_direct_absorption_at_10_per_μm_eV": 4.01, "direct_absorption_at_589_nm_per_μm": 0, "efficiency_of_an_ideal_solar_cell_0.5_μm_thick_by_direct_absorption_percent": 0.0}, "structure": {"cell": {"a": 5.683, "b": 4.994, "c": 9.182, "beta": 93.9}, "sites": [["Tc", "4e", 0.1785, 0.0761, 0.3603], ["O", "4e", 0.0408, 0.215, 0.2049], ["O", "4e", 0.2923, 0.1607, 0.9512], ["O", "4e", 0.4092, 0.5928, 0.8053], ["F", "4e", 0.1579, 0.6388, 0.0455]], "relaxed_in": "r²SCAN+rVV10", "starting_structure": "a measured one from the Crystallography Open Database"}, "ground_state": {"method": "r²SCAN+rVV10", "program": "dft", "energy_above_hull_meV_per_atom": 0, "magnetic_order": "none"}, "notes_on_the_results": {"notes": ["Every transition is moved up by 1.01 eV, which makes the least direct gap 3.98 eV, as in HSE06. The band gap in HSE06 is 3.88 eV, and without phonons nothing is absorbed between the two.", "The transition across r²SCAN+rVV10's least direct gap, at a point near k = (0.32, 0.13, −0.53), is weak: its Kane energy 2|p|²/m is 0.29 eV, as a mean over polarisations. The first transition at that point whose mean Kane energy is 1 eV or more lies 1.15 eV higher. But absorption is strong just above that gap, so the transition across the least direct gap doesn't describe the edge.", "Some polarisation reaches 1 per μm at 3.98 eV, and at 4.10 eV all of them do, a spread of 0.12 eV. The first polarisation lies at 39° from c and the last at 34° from a, 89° apart.", "Up to 11 eV, the mean ε₂, smoothed, has peaks of 11 at 5.1 eV and 6.4 at 9.5 eV."]}, "run_times": {"this_property": ["HSE06 single point with band energies (20 atoms, 36 k-points, bands at 8 k-points): 54 s on 16 vCPUs (AMD EPYC).", "r²SCAN+rVV10 single point with independent-particle optics, 2 runs (20 atoms, 64 k-points): 50 s (1 k-point for the optics, 51 empty bands) and 7.8 min (78 empty bands) on 4 vCPUs (AMD EPYC).", "Together these used 49 vCPU-minutes."]}}